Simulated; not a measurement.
{"formula": "Sr3VO6", "space_group": "Cmc2_1", "property": "electronic permittivity and Born charges", "method": {"name": "HSE06 perturbation theory, with the ions held, on the structure from r²SCAN, in its magnetic order and averaged over that order's domains", "program": "dft", "known_error": "In our tests of HSE06 on 15 magnetic insulators, beside four in which it gave no value or didn't finish, the electronic permittivity was typically 6% from the measured one, and no crystal's mean error was much over 10%, except in two compounds of Eu, whose values were 20 and 51% too high."}, "notes": ["The indices and the reflectance, at normal incidence, hold well below the gap and above the vibrations, and the polarisability is by Clausius and Mossotti's relation. A single permittivity is a mean over directions, and the single index and the reflectance follow from the mean electronic permittivity. The principal indices are listed lowest first, and the birefringence is their spread.", "Tensors have x along a and y in the plane of a and b, and a Born tensor is that of the atom at its site's listed position, with a row for each direction of the field. An element's sites are numbered in the structure's order.", "The structure's stability wasn't tested in HSE06.", "The remaining notes are on the crystal's structure and ground state.", "Where the moments lie on non-metals, the gap in r²SCAN can be far narrower than a hybrid functional's.", "r²SCAN can choose the wrong magnetic order, or give one to a crystal that really has none."], "caution": "Some of these results are doubtful; see the notes after them.", "values": {"electronic_permittivity": 5.07, "refractive_index": 2.25, "principal_refractive_indices": [1.729, 1.731, 3.039], "birefringence": 1.309, "reflectance_below_the_gap": 0.148, "electronic_polarisability_Å3_per_formula_unit": 22.9, "electronic_permittivity_tensor": [[3.0, 0, 0], [0, 2.99, 0], [0, 0, 9.23]], "born_charges_e": [{"site": "Sr1", "mean": 2.39, "tensor": [[2.17, 0, 0], [0, 2.43, -0.43], [0, 0.03, 2.57]]}, {"site": "Sr2", "mean": 2.51, "tensor": [[2.67, 0.28, 0.28], [0.17, 2.39, -0.11], [-0.03, -0.02, 2.48]]}, {"site": "V", "mean": 3.42, "tensor": [[3.2, 0, 0], [0, 3.3, -0.03], [0, 0.05, 3.75]]}, {"site": "O1", "mean": -1.96, "tensor": [[-1.19, 0, 0], [0, -1.18, -0.01], [0, -0.04, -3.52]]}, {"site": "O2", "mean": -1.76, "tensor": [[-1.17, 0, 0], [0, -2.84, -0.63], [0, -0.52, -1.28]]}, {"site": "O3", "mean": -1.8, "tensor": [[-2.36, 0.72, -0.66], [0.82, -1.62, 0.28], [-0.58, 0.25, -1.44]]}, {"site": "O4", "mean": -1.75, "tensor": [[-1.82, -0.08, -0.03], [-0.09, -1.62, -0.1], [-0.02, -0.09, -1.81]]}]}, "structure": {"cell": {"a": 9.893, "b": 12.388, "c": 5.439}, "sites": [["Sr", "4a", 0, 0.1039, 0], ["Sr", "8b", 0.1938, 0.3912, 0.0339], ["V", "4a", 0, 0.3047, 0.5765], ["O", "4a", 0, 0.2939, 0.2601], ["O", "4a", 0, 0.4353, 0.6798], ["O", "8b", 0.1382, 0.2445, 0.7071], ["O", "8b", 0.1626, 0.0091, 0.2682]], "relaxed_in": "r²SCAN", "starting_structure": "a calculated one from the Alexandria database"}, "ground_state": {"method": "r²SCAN", "program": "dft", "energy_above_hull_meV_per_atom": 79, "magnetic_order": "antiferromagnetic"}, "notes_on_the_results": {"notes": ["Those differ slightly, which adds to the error of any difference between the runs, and can by itself fail a check.", "The field's first k-mesh was too coarse, so HSE06's response is from a finer one.", "Where the gap without exact exchange is narrow or closed, as it is here, HSE06's electronic permittivity can be far off.", "The remaining notes are on the crystal's structure and ground state.", "In its magnetic order, a distortion strains the crystal by up to 0.4% and shifts atoms by up to 0.08 Å, which is averaged out in the structure that is given."]}, "run_times": {"this_property": ["HSE06 single point (40 atoms, 16 k-points, spin-polarised): 4.0 min on 16 vCPUs (AMD EPYC).", "HSE06 DFPT permittivity and Born charges with their ground state (40 atoms, 16 k-points, spin-polarised): 2.9 h on 32 vCPUs (AMD EPYC).", "PBEsol+U single point, 2 runs (40 atoms, spin-polarised): 23 s (16 k-points) and 72 s (4×4×4 k-mesh) on 16 vCPUs (AMD EPYC).", "PBEsol+U single point with band energies, 3 runs (40 atoms, 4×4×4 k-mesh, spin-polarised): from 66 s (bands at 11 k-points) to 2.6 min (bands at 75 k-points) on 16 vCPUs (AMD EPYC), summing to 5.5 min.", "HSE06 DFPT permittivity and Born charges with their ground state (40 atoms, 60 k-points, further k-points of its own for the field's response, spin-polarised): 1.9 h on 32 vCPUs (Intel Xeon).", "Together these used 156 vCPU-hours."]}}